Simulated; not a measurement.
{"step": "CH3C(N)NCHO* → CH3C(N)NCO* + H*", "face": "Cu(111)", "about": "Part of a network of reactions for the thermal atomic layer deposition of Cu on itself. The slab was cut from the crystal at rev-vdW-DF2's lattice (a = 3.608 Å), and is 6.2 Å thick, with its lowest 50% of atoms held. In rev-vdW-DF2's tests of this slab with Cl, CO and an adatom, a finer k-mesh than the energies' moved an energy of adsorption by up to 0.02 eV (1.4%), a wider cell (where the site was the same) by 0.03 eV (2.2%), and more held layers by 0.04 eV (3.0%), where the percentages are of those energies' mean size.", "method": "Plane-wave PAW DFT in our DFT code. rev-vdW-DF2 made the structures and vibrations, from starts that learned potentials proposed, and r²SCAN+rVV10, optB88-vdW and RPBE are single points on those structures. optB88-vdW is close kin to rev-vdW-DF2, so their agreement shows little, and RPBE has no dispersion, so it binds large fragments too weakly. A star marks what is adsorbed. Each fragment is alone in its cell on a clean face, where a film that grows is crowded and rough. Energies are electronic, with no zero-point energy unless they say so. The slab is Cu64, with its lowest 32 atoms held, in a cell of 0.90 nm² by 22.5 Å, with a dipole correction. Its k-mesh is 2×2 shifted for structures and 4×4 shifted for energies, which are extrapolated from a Gaussian smearing of 0.2 eV. Each energy had a search for lower electronic states. rev-vdW-DF2's also tested for a magnet, and the other methods have spin only where it found one. Wavenumbers are with the slab held still, so by the reduced mass the stretch of a bond to one of its atoms is too low, by up to about half where that atom is much the lighter. Reactants and products are each at their lowest found, and apart, from runs that aren't among those timed here. Atoms count as bonded within 1.22 times the sum of their covalent radii plus 0.1 Å, and hollows of different stacking aren't told apart.", "search": "The learned potential PET-MAD began 18 scans and 40 guesses with the bonds half made, and refined the lowest, which it also tried at 24 other places. Another learned potential climbed from 32 copies of the lowest tops. DFT tried 4 of the lowest paths, and a lower one may exist. Moves between sites and conformers are taken to be faster than the step. One calculator jumped between all these structures, which is the likely cause of any warning on its trajectory's energy.", "known_errors": ["Against 15 barriers of small molecules on Ru, Rh, Ir and NiAl, derived from measurements (three are those of functionals that match molecular beams, one of them RPBE), the mean absolute error was 0.41 eV (46% of the mean size) in rev-vdW-DF2, 0.50 (55%) in r²SCAN+rVV10, 0.35 (39%) in optB88-vdW and 0.16 (18%) in RPBE. On average rev-vdW-DF2 put the 7 from the gas 0.56 eV (77%) too low, the 5 splittings on the surface 0.29 eV (31%) too low and the 3 recombinations 0.28 eV (22%) too high. In rev-vdW-DF2, 29 differences between them of over 0.2 eV (0.87 on average) were 58% off, and 86% had the right sign. So rev-vdW-DF2 missed our pass mark (0.2 eV and 25%, with differences under 50% off and 85% right in sign). RPBE met it. Trends between faces are barely tested. No measured case had a halogen, a precursor or a large ligand, or was on Mo or a silicide.", "A random 162 steps were searched again on PET-MAD alone, about three times as hard and from another seed. In rev-vdW-DF2 its top was over 0.1 eV lower (about 14% of a typical barrier) in 24, and that much higher in 11. Only 10 of the lower ones were converged saddles that lead to the products, and those were at most 0.5 eV lower.", "As a test of the program alone, VASP made r²SCAN+rVV10 single points on the same structures for 1099 steps of smaller fragments without spin. Its barriers differed from our DFT code's by a mean 0.004 eV (0.6% of their mean size), and by at most 0.03."], "outcome": "The top is a saddle that was converged on DFT's forces, with a negative curvature along its mode. DFT relaxations from its two sides gave the structures before and after it. Those could stop at 0.05 eV/Å, so either may be a shelf and no true minimum.", "top_above_the_reactants_eV": {"rev-vdW-DF2": 1.11, "r²SCAN+rVV10": 1.23, "optB88-vdW": 1.14, "RPBE": 0.91, "range": "0.32 eV, 29% of their mean size (0.12 eV without RPBE)"}, "reaction_energy_eV": {"rev-vdW-DF2": 0.53, "r²SCAN+rVV10": 0.6, "optB88-vdW": 0.55, "RPBE": 0.18, "range": "0.42 eV, 90% of their mean size (0.07 eV without RPBE)", "signs": "agree"}, "rates": {"about": "By transition-state theory, at kT/h over the highest in free energy of the top and the two sides, with no tunnelling, diffusion or count of equivalent paths. Where two fragments meet, a constant is per site, and is to be multiplied by both coverages. The adsorbate's atoms vibrate harmonically on a rigid slab, with imaginary modes and those under 50 cm⁻¹ raised to that, which understates the entropy of what is loosely bound.", "°C": [200, 300, 400], "forward": {"rev-vdW-DF2_zero_point_change_to_the_top_eV": -0.19, "rev-vdW-DF2_prefactor_over_the_top_at_300_°C_per_s": "6.9e+13", "log10_rate_constant_per_s": {"rev-vdW-DF2": [4.0, 5.8, 7.1], "r²SCAN+rVV10": [2.7, 4.8, 6.2], "optB88-vdW": [3.7, 5.5, 6.9], "RPBE": [6.1, 7.6, 8.6], "range": [3.4, 2.8, 2.4], "range_without_RPBE": [1.3, 1.0, 0.9]}}, "backward": {"rev-vdW-DF2_zero_point_change_to_the_top_eV": -0.06, "rev-vdW-DF2_prefactor_over_the_top_at_300_°C_per_s": "2.5e+12", "log10_rate_constant_per_s": {"rev-vdW-DF2": [6.8, 7.8, 8.5], "r²SCAN+rVV10": [6.3, 7.4, 8.2], "optB88-vdW": [6.7, 7.7, 8.4], "RPBE": [5.3, 6.6, 7.5], "range": [1.5, 1.2, 1.0], "range_without_RPBE": [0.5, 0.4, 0.3]}}}, "in_rev-vdW-DF2": {"apart": {"CH3C(N)NCHO*": "N to 3 Cu; N to 1 Cu; O to 1 Cu", "CH3C(N)NCO*": "N to 3 Cu", "H*": "H to 3 Cu"}, "along_the_path": {"before": {"eV_against_the_top_on_the_structures_mesh": -0.47, "parting_C8–H9_Å": 1.14, "bonded": "N to 3 Cu; O to 1 Cu"}, "top": {"eV_against_the_top_on_the_structures_mesh": 0.0, "parting_C8–H9_Å": 1.59, "bonded": "N to 3 Cu; H to 1 Cu"}, "after": {"eV_against_the_top_on_the_structures_mesh": -0.55, "parting_C8–H9_Å": 3.59, "bonded": "N to 3 Cu; H to 3 Cu"}}, "at_the_top": {"bonds_to_the_slab_Å": {"N6–Cu(s)": [1.95, 1.95, 2.01], "H9–Cu(s)": [1.77]}, "own_bonds_Å": {"C1–C5": 1.5, "C5–N6": 1.32, "C5–N7": 1.35, "N7–C8": 1.28, "C8–O10": 1.2}, "bader_charge_e": -0.9, "bader_charges_e": {"C1": 0.02, "C5": 1.07, "N6": -1.21, "N7": -1.2, "C8": 1.58, "O10": -1.09}, "work_function_eV": {"clean": 5.02, "with_it": 5.04}, "d_band_centre_of_the_bonded_atoms_when_clean_eV": -2.44, "largest_move_of_a_slab_atom_Å": 0.13, "wavenumbers_cm-1": "740i 38 50 74 90 120 156 215 282 313 450 484 548 604 654 807 871 975 991 1002 1154 1342 1380 1396 1426 1430 1872 2925 3006 3056", "structure_Å": "C1 0.00 0.00 3.40; H2 -0.51 -0.94 3.15; H3 1.08 -0.14 3.21; H4 -0.13 0.24 4.46; C5 -0.50 1.12 2.53; N6 -0.84 0.90 1.28; N7 -0.56 2.33 3.14; C8 -0.48 3.52 2.65; H9 0.34 3.42 1.29; O10 -0.66 4.67 2.94; Cu(s) -2.15 1.68 0.07; Cu(s) -0.82 -0.66 0.11; Cu(s) 0.52 1.65 0.00; Cu(s) -0.80 3.87 0.01"}}, "run_times": ["a search for a fragment's poses with the learned potential PET-MAD (74 atoms): 663 s on 16 vCPUs (Intel Xeon).", "a search for a step's saddles with the learned potential PET-MAD (74 atoms): 1,595 s on 16 vCPUs (AMD EPYC).", "rev-vdW-DF2 search for a saddle and its ends in our DFT code, with the learned potential PET-MAD choosing the steps, 2 runs (74 atoms): 580 to 1,145 s each on 16 vCPUs (AMD EPYC, Intel Xeon).", "rev-vdW-DF2 relaxation of a slab in our DFT code (64 atoms): 33 s on 16 vCPUs (AMD EPYC).", "rev-vdW-DF2 single point on a slab in our DFT code, with a search for lower electronic states, 3 runs (64 to 74 atoms): 61 to 526 s each on 16 vCPUs (AMD EPYC, Intel Xeon).", "r²SCAN+rVV10 single point on a slab in our DFT code, with a search for lower electronic states, 2 runs (64 to 74 atoms): 156 to 158 s each on 16 vCPUs (AMD EPYC).", "optB88-vdW single point on a slab in our DFT code, with a search for lower electronic states, 2 runs (64 to 74 atoms): 51 to 97 s each on 16 vCPUs (AMD EPYC).", "RPBE single point on a slab in our DFT code, with a search for lower electronic states, 2 runs (64 to 74 atoms): 42 to 53 s each on 16 vCPUs (AMD EPYC).", "searches for saddles and their ends with a learned potential, and not DFT (74 atoms): 28 s on one shared H100.", "rev-vdW-DF2 force constants of an adsorbate by finite differences in our DFT code, 2 runs (74 atoms): 1,009 to 1,013 s each on 16 vCPUs (Intel Xeon)."]}